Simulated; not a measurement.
{"formula": "Ca6Pd5Cu", "space_group": "Immm", "property": "electric field gradients and quadrupole couplings", "method": {"name": "r²SCAN", "program": "our DFT code", "known_error": "In our tests on 74 crystals, 83 quadrupole couplings of various elements lay typically 10% from the measured ones, and within 25% four times in five, though small ones can be far off."}, "notes": ["The gradients are for atoms at rest. Vzz is the tensor's principal value of largest size. A coupling is the size of eQVzz/h, for the isotope's tabulated quadrupole moment Q (Stone, IAEA, INDC(NDS)-0833, 2021). A site's number counts its element's sites in the structure's order."], "caution": "Some of these results are doubtful; see the notes after them.", "structure": {"cell": {"a": 4.955, "b": 7.025, "c": 14.896}, "sites": [["Ca", "4g", 0, 0.2474, 0], ["Ca", "8l", 0, 0.2512, 0.3319], ["Pd", "2b", 0, 0.5, 0.5], ["Pd", "4i", 0, 0, 0.1662], ["Pd", "4j", 0.5, 0, 0.3353], ["Cu", "2c", 0.5, 0.5, 0]], "relaxed_in": "r²SCAN", "starting_structure": "a calculated one from the Alexandria database"}, "values": {"sites": {"Ca1": {"Vzz_1e21_V_per_m2": 0.62, "asymmetry": 0.84, "isotope": "43Ca", "quadrupole_coupling_size_MHz": 0.61, "highest_NQR_line_MHz": 0.121}, "Ca2": {"Vzz_1e21_V_per_m2": 0.55, "asymmetry": 0.12, "isotope": "43Ca", "quadrupole_coupling_size_MHz": 0.546, "highest_NQR_line_MHz": 0.117}, "Pd1": {"Vzz_1e21_V_per_m2": 1.32, "asymmetry": 0.64, "isotope": "105Pd", "quadrupole_coupling_size_MHz": 21.1, "highest_NQR_line_MHz": 5.92}, "Pd2": {"Vzz_1e21_V_per_m2": -0.66, "asymmetry": 0.17, "isotope": "105Pd", "quadrupole_coupling_size_MHz": 10.5, "highest_NQR_line_MHz": 3.12}, "Pd3": {"Vzz_1e21_V_per_m2": -0.83, "asymmetry": 0.04, "isotope": "105Pd", "quadrupole_coupling_size_MHz": 13.3, "highest_NQR_line_MHz": 3.99}, "Cu": {"Vzz_1e21_V_per_m2": 0.5, "asymmetry": 0.03, "Vzz_axis": "along b", "isotope": "63Cu", "quadrupole_coupling_size_MHz": 2.66, "highest_NQR_line_MHz": 1.33}}}, "ground_state": {"method": "r²SCAN", "program": "our DFT code", "energy_above_hull_meV_per_atom": 48, "magnetic_order": "none"}, "notes_on_the_results": {"notes": ["At Cu, a coarser mesh of k-points changes the gradient by 18%.", "By Löwdin's projections, Cu's d orbitals hold 9.80 electrons, and dxy + dx²−y² − (dxz + dyz)/2 − dz² is 0.00, with z along the axis of Vzz. These counts move charge from anions to cations, so they compare only between sites with like neighbours, and to about 0.03 electron. A positive imbalance makes Vzz more positive, but uneven p orbitals, which aren't counted, often outweigh it.", "The gradient at Pd1, Pd2 and Pd3 is what is left of large parts that cancel. In our repeats of gradients over 0.3 × 10²¹ V/m² that passed our other checks, our DFT code's and VASP's sizes differed by over a quarter at 3 of 36 sites of Pd and 12 of 55 of Pt.", "At Ca1, Ca2, Pd1, Pd2 and Pd3, a coarser mesh of k-points may change the gradient by up to a quarter, or by 0.04 × 10²¹ V/m² where it is small.", "Where the asymmetry is near 1, Vzz's sign and axis say little."]}, "run_times": {"this_property": ["Our DFT code, r²SCAN single point with electric field gradients, 2 runs (12 atoms): 11 s (360 k-points) and 26 s (960 k-points) on 16 vCPUs (AMD EPYC).", "Our DFT code, r²SCAN single point (12 atoms, 360 k-points): 15 s on 16 vCPUs (AMD EPYC).", "Together these used 14 vCPU-minutes."]}}